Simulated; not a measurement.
{"formula": "MgZnO2", "space_group": "R-3m", "property": "surface energy and band edges", "of": {"face": "(1 0 -1 4)", "termination": "MgZnO2, with MgZnO2 at 2.12 Å beneath it as cut"}, "method": {"name": "r²SCAN on a slab, with HSE06 for the band edges that are marked so", "program": "dft", "known_error": "In our tests on ten faces, ionisation energies were on average 0.4 eV off in HSE06 and 0.8 in r²SCAN, and up to 1.1 and 1.7 too low (MgO), and seven faces' affinities 0.3 and 0.4 eV off on average, and up to 0.9 and 1.2; the surface energy is untested."}, "notes": ["The band edges are the crystal's own, and leave out the face's states in the gap.", "The cut breaks 11.1 Mg–O (2.10 Å) and 11.1 Zn–O (2.14 Å) bonds per nm², for the two new faces together.", "The slab is bare and stoichiometric. A learned potential (PET-OMat) chose its cut and starting positions, from which r²SCAN relaxed it, with its middle held. A reconstruction may have been missed.", "The remaining notes are on the crystal's structure and ground state.", "The gap in r²SCAN is typically 20 to 30% too narrow, by our tests."], "structure": {"cell": {"a": 3.001, "c": 14.626}, "sites": [["Mg", "3a", 0, 0, 0], ["Zn", "3b", 0, 0, 0.5], ["O", "6c", 0, 0, 0.2523]], "relaxed_in": "r²SCAN", "starting_structure": "a calculated one from the Alexandria database", "slab": {"atoms": 40, "thickness_A": 21.2, "surface_cell": {"a": 3.0, "b": 5.98, "gamma": 90.0}}}, "values": {"surface_energy_J_per_m2": 0.96, "ionisation_energy_eV": 5.36, "electron_affinity_eV": 1.98, "ionisation_energy_hse06_eV": 6.07, "electron_affinity_hse06_eV": 1.6, "gap_at_face_eV": 3.09, "empty_surface_states_below_conduction_bottom_eV": 0.29, "tensile_surface_stress_averaged_over_directions_N_per_m": 3.9, "outer_atoms_move_out_from_slab_middle_A": {"O": 0.02, "Zn": -0.03, "Mg": -0.03}}, "ground_state": {"method": "r²SCAN", "program": "dft", "energy_above_hull_meV_per_atom": 50, "magnetic_order": "none"}, "run_times": {"this_property": ["The learned potential PET-OMat, first guess at the structure, which DFT may not use (4 atoms): 9 s on 4 vCPUs (Intel Xeon).", "The learned potential PET-OMat, screening and relaxations of candidate slabs, 3 runs (at most 128 atoms): from 19 s (1 face) to 1.7 min (12 faces) on 16 vCPUs, summing to 2.8 min.", "r²SCAN relaxation in a fixed cell, 6 runs (cell with vacuum): from 9 s (28 atoms, 18 k-points, 4 steps) to 34 s (88 atoms, 9 k-points, 4 steps) on 16 vCPUs (AMD EPYC), summing to 1.8 min.", "r²SCAN single point, 7 runs: from 5 s (4 atoms, 256 k-points) to 21 s (28 atoms, 16 k-points, cell with vacuum) on 4 vCPUs (AMD EPYC), summing to 91 s.", "r²SCAN single point, 5 runs (cell with vacuum): from 11 s (40 atoms, 28 k-points) to 41 s (88 atoms, 12 k-points) on 16 vCPUs (AMD EPYC), summing to 94 s.", "r²SCAN single point with band energies, 3 runs (cell with vacuum): from 22 s (40 atoms, 28 k-points, bands at 37 k-points) to 64 s (88 atoms, 12 k-points, bands at 20 k-points) on 16 vCPUs (AMD EPYC), summing to 1.9 min.", "r²SCAN single point with band energies (4 atoms, 196 k-points, bands at 1 k-point): 5 s on 4 vCPUs (AMD EPYC).", "HSE06 single point with band energies (4 atoms, 196 k-points, bands at 2 k-points): 7 s on 16 vCPUs (AMD EPYC).", "HSE06 single point, 3 runs (cell with vacuum): from 95 s (28 atoms, 12 k-points) to 9.1 min (56 atoms, 4 k-points) on 16 vCPUs (AMD EPYC), summing to 12 min.", "Together these used 5.6 vCPU-hours.", "These runs were for 3 cuts of its faces together."]}}